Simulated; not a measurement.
{"formula": "C20H14O2S2", "space_group": "C2/c", "property": "refractive index and optical absorption", "method": {"name": "r²SCAN+rVV10 by independent particles, moved to HSE06's gap, without excitons, local fields, phonons or spin–orbit coupling", "program": "dft", "known_error": "In our tests on three crystals of molecules or rare-gas atoms the refractive index was 6 to 9% too high, partly because their relaxed cells are denser than the measured ones."}, "notes": ["Local fields, which are strong in a molecule or a molecular ion, would lower the index most along its bonds, and can halve the birefringence, though they hardly changed a carbonate's.", "The onsets rest on HSE06's gap, which is too narrow in such crystals, and leave out excitons, which lower a real edge and so take back much of that error, or reverse it. In our two tests, that gap lay 0.3 and 0.4 eV above the measured edge of absorption.", "Coordinates of k are in the reciprocal axes of the conventional cell.", "The remaining notes are on the crystal's structure and ground state.", "In a crystal of molecules, the gap in r²SCAN+rVV10 was typically 35 to 45% narrower than by G₀W₀ in our tests."], "structure": {"cell": {"a": 16.49, "b": 12.937, "c": 7.539, "beta": 104.78}, "sites": [["C", "4e", 0, 0.0845, 0.25], ["C", "4e", 0, 0.1935, 0.25], ["C", "8f", 0.0386, 0.1085, 0.8083], ["C", "8f", 0.0446, 0.4348, 0.2499], ["C", "8f", 0.0757, 0.2444, 0.3505], ["C", "8f", 0.0798, 0.4726, 0.7067], ["C", "8f", 0.0917, 0.2002, 0.8816], ["C", "8f", 0.0987, 0.3494, 0.3006], ["C", "8f", 0.1642, 0.4631, 0.7153], ["C", "8f", 0.1843, 0.3603, 0.3096], ["C", "8f", 0.2171, 0.4525, 0.2674], ["H", "8f", 0.0388, 0.4072, 0.6612], ["H", "8f", 0.0536, 0.265, 0.9058], ["H", "8f", 0.127, 0.2247, 0.7841], ["H", "8f", 0.1368, 0.1825, 1.0117], ["H", "8f", 0.1884, 0.3904, 0.6784], ["H", "8f", 0.2251, 0.2947, 0.3535], ["H", "8f", 0.2165, 0.0417, 0.7249], ["O", "8f", 0.1297, 0.1938, 0.4625], ["S", "8f", 0.0811, 0.012, 0.3787]], "relaxed_in": "r²SCAN+rVV10", "starting_structure": "a measured one from the Crystallography Open Database"}, "values": {"refractive_index_at_long_wavelengths": 1.97, "electronic_permittivity": 3.9, "refractive_index_at_589_nm": 2.13, "refractive_index_at_589_nm_by_polarisation": {"at 6° from c": 1.68, "nearly perpendicular to the bc plane": 2.19, "along b": 2.44}, "birefringence_at_long_wavelengths": 0.538, "birefringence_at_589_nm": 0.764, "abbe_number": 5.7, "onset_of_direct_absorption_at_1_per_μm_eV": 3.0, "onset_above_band_gap_eV": 0.03, "onset_of_direct_absorption_at_10_per_μm_eV": 3.0, "direct_absorption_at_589_nm_per_μm": 0, "efficiency_of_an_ideal_solar_cell_0.5_μm_thick_by_direct_absorption_percent": 4.1}, "ground_state": {"method": "r²SCAN+rVV10", "program": "dft", "energy_above_hull_meV_per_atom": 196, "magnetic_order": "none"}, "notes_on_the_results": {"notes": ["Every transition is moved up by 0.60 eV, which makes the least direct gap 3.00 eV, as in HSE06. The band gap in HSE06 is 2.97 eV, and without phonons nothing is absorbed between the two.", "The transition across r²SCAN+rVV10's least direct gap, at a point near k = (0, 0.27, 0), is allowed: its Kane energy 2|p|²/m is 1.06 eV, as a mean over polarisations.", "Some polarisation reaches 1 per μm at 3.00 eV, and at 3.10 eV all of them do, a spread of 0.10 eV. The first polarisation lies along b and the last at 34° from a, 90° apart.", "Up to 10 eV, the mean ε₂, smoothed by 0.1 eV, has 6 peaks, of which the lowest in energy and the most prominent are 6.3 at 3.1 eV, 2.7 at 3.7 eV, 4.5 at 4.9 eV and 2.9 at 6.9 eV.", "Sunlight (AM1.5G) offers 2.0 mA/cm² above the band gap of 2.97 eV, of which a film 500 nm thick on a mirror, with no reflection at its front, absorbs 1.7. With only the radiative loss of a perfect absorber with that gap, a film's efficiency would be 4.1%."]}, "run_times": {"this_property": ["HSE06 single point with band energies (76 atoms, 12 k-points, bands at 6 k-points): 62 s on 32 vCPUs (Intel Xeon).", "r²SCAN+rVV10 single point with independent-particle optics (76 atoms, 30 k-points, 304 bands, k·p interpolation between the k-points): 1.8 min on 16 vCPUs (Intel Xeon).", "r²SCAN+rVV10 single point with independent-particle optics (76 atoms, 30 k-points, 1 k-point for the optics, 99 empty bands): 60 s on 16 vCPUs (Intel Xeon).", "Together these used 77 vCPU-minutes."]}}